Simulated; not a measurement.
{"formula": "Ca3BiO3Cl3", "space_group": "Pnma", "property": "phonon spectrum", "method": {"name": "harmonic phonons by finite displacements in r²SCAN", "program": "The DFT code for the forces and phonopy 4.13 for the interpolation, with our own scripts for the force constants and sums", "known_error": "In our tests of r²SCAN on insulators without moments, the highest optical frequency at Γ, without any longitudinal shift, was typically 1.3% from the measured one (91 crystals) and the entropy at 298 K 1.2% (62), with nine in ten within about 6 and 4%, but one soft polar mode was 30% too low."}, "notes": ["The force constants are from frozen waves at 8 distinct wavevectors, on a superlattice that is at least 12 Å across.", "The LO–TO splitting is from Born charges and ε∞ found by perturbation theory with r²SCAN.", "The optical frequencies at Γ are without the shift of the longitudinal modes.", "The sums over the modes are given whether or not the crystal survives to each temperature, and leave out anharmonicity and thermal expansion.", "An instability between the calculated wavevectors could be missed, as could a weak one to a uniform strain.", "The Debye temperature is that of a Debye spectrum with the same mean frequency, and can lie far from the usual one, which rests on the sound waves.", "The dispersion's lines are in the reciprocal axes of the conventional cell, and run from Γ up to the wave that doubles the primitive cell. A point with * is interpolated, which is least sure for the lowest branches, and can make a real mode imaginary. At ζ = 0 the longitudinal modes have their shift for that direction. Only the lowest and the highest modes are listed, and … stands for the rest.", "Wavevectors q are in the reciprocal axes of the conventional cell.", "The vibrations are calculated without spin–orbit coupling, which can shift them with such heavy atoms.", "The remaining notes are on the crystal's structure and ground state.", "With spin–orbit coupling a gap in r²SCAN is usually too narrow, so it needn't be nearer the real one than the gap without."], "caution": "The crystal's structure or ground state is in some doubt; see the notes after the results.", "values": {"has_imaginary_modes": false, "highest_frequency_cm-1": 620, "optical_frequencies_at_gamma_cm-1": [26, 37, 41, 46, 53, 56, 60, 63, 67, 69, 77, 79, 79, 79, 80, 81, 82, 88, 94, 95, 96, 100, 104, 110, 110, 111, 122, 124, 125, 127, 128, 130, 136, 136, 137, 137, 140, 141, 147, 148, 148, 152, 155, 157, 158, 159, 164, 166, 166, 167, 169, 170, 174, 179, 179, 181, 189, 190, 194, 198, 202, 205, 211, 215, 221, 223, 224, 226, 229, 231, 233, 234, 242, 246, 248, 254, 256, 256, 256, 256, 276, 276, 277, 278, 281, 306, 311, 320, 324, 340, 340, 348, 348, 370, 370, 383, 390, 400, 405, 407, 416, 418, 422, 428, 450, 515, 518, 525, 526, 526, 548, 555, 569, 597, 605, 611, 614], "highest_longitudinal_frequency_at_gamma_cm-1": 620, "frequencies_at_zone_boundary_cm-1": {"q = (0, 0, 1/2)": [21, 21, 22, 22, 44, 44, 46, 46, 57, 57, 66, 66, 73, 73, 75, 75, 79, 79, 87, 87, 89, 89, 99, 99, 99, 99, 111, 111, 113, 113, 125, 125, 131, 131, 134, 134, 137, 137, 141, 141, 145, 145, 147, 147, 151, 151, 154, 154, 163, 163, 166, 166, 169, 169, 174, 174, 184, 184, 188, 188, 191, 191, 194, 194, 208, 208, 224, 224, 225, 225, 231, 231, 234, 234, 237, 237, 247, 247, 255, 255, 255, 255, 274, 274, 279, 279, 280, 280, 314, 314, 322, 322, 340, 340, 348, 348, 370, 370, 387, 387, 402, 402, 416, 416, 420, 420, 451, 451, 516, 516, 525, 525, 546, 546, 562, 562, 606, 606, 613, 613], "q = (1/2, 0, 0)": [22, 22, 37, 37, 53, 53, 59, 59, 63, 63, 68, 68, 76, 76, 78, 78, 80, 80, 86, 86, 90, 90, 100, 100, 104, 104, 109, 109, 116, 116, 118, 118, 122, 122, 126, 126, 132, 132, 138, 138, 146, 146, 148, 148, 152, 152, 163, 163, 172, 172, 173, 173, 176, 176, 179, 179, 183, 183, 191, 191, 192, 192, 194, 194, 211, 211, 217, 217, 218, 218, 222, 222, 228, 228, 233, 233, 238, 238, 257, 257, 260, 260, 274, 274, 279, 279, 297, 297, 316, 316, 319, 319, 341, 341, 346, 346, 374, 374, 379, 379, 390, 390, 416, 416, 435, 435, 467, 467, 518, 518, 528, 528, 544, 544, 551, 551, 610, 610, 613, 613], "q = (1/2, 0, 1/2)": [24, 24, 46, 46, 54, 54, 60, 60, 61, 61, 69, 69, 70, 70, 79, 79, 79, 79, 86, 86, 89, 89, 102, 102, 106, 106, 112, 112, 113, 113, 118, 118, 124, 124, 128, 128, 128, 128, 130, 130, 146, 146, 149, 149, 161, 161, 163, 163, 169, 169, 169, 169, 174, 174, 181, 181, 182, 182, 192, 192, 193, 193, 200, 200, 203, 203, 215, 215, 215, 215, 227, 227, 229, 229, 237, 237, 238, 238, 257, 257, 260, 260, 275, 275, 279, 279, 296, 296, 318, 318, 319, 319, 341, 341, 346, 346, 375, 375, 378, 378, 390, 390, 417, 417, 435, 435, 464, 464, 518, 518, 532, 532, 541, 541, 551, 551, 611, 611, 612, 612], "q = (0, 1/2, 0)": [29, 29, 34, 34, 53, 53, 54, 54, 62, 62, 66, 66, 66, 66, 68, 68, 86, 86, 89, 89, 90, 90, 101, 101, 102, 102, 114, 114, 116, 116, 123, 123, 128, 128, 132, 132, 139, 139, 140, 140, 144, 144, 145, 145, 152, 152, 156, 156, 165, 165, 165, 165, 167, 167, 174, 174, 182, 182, 185, 185, 189, 189, 202, 202, 209, 209, 210, 210, 216, 216, 231, 231, 236, 236, 244, 244, 245, 245, 260, 260, 265, 265, 268, 268, 268, 268, 272, 272, 311, 311, 314, 314, 350, 350, 355, 355, 378, 378, 395, 395, 406, 406, 419, 419, 423, 423, 432, 432, 524, 524, 532, 532, 537, 537, 580, 580, 601, 601, 612, 612], "q = (0, 1/2, 1/2)": [37, 37, 37, 37, 46, 46, 53, 53, 60, 60, 68, 68, 74, 74, 75, 75, 77, 77, 81, 81, 90, 90, 95, 95, 110, 110, 114, 114, 115, 115, 119, 119, 129, 129, 136, 136, 139, 139, 140, 140, 141, 141, 145, 145, 152, 152, 154, 154, 163, 163, 167, 167, 168, 168, 174, 174, 179, 179, 188, 188, 191, 191, 201, 201, 206, 206, 210, 210, 217, 217, 231, 231, 238, 238, 240, 240, 257, 257, 258, 258, 265, 265, 267, 267, 268, 268, 270, 270, 310, 310, 315, 315, 350, 350, 354, 354, 378, 378, 388, 388, 410, 410, 420, 420, 428, 428, 430, 430, 523, 523, 531, 531, 547, 547, 561, 561, 605, 605, 612, 612], "q = (1/2, 1/2, 0)": [45, 45, 45, 45, 63, 63, 63, 63, 65, 65, 65, 65, 68, 68, 68, 68, 82, 82, 82, 82, 89, 89, 89, 89, 111, 111, 111, 111, 115, 115, 115, 115, 124, 124, 124, 124, 141, 141, 141, 141, 148, 148, 148, 148, 156, 156, 156, 156, 171, 171, 171, 171, 181, 181, 181, 181, 186, 186, 186, 186, 193, 193, 193, 193, 206, 206, 206, 206, 213, 213, 213, 213, 236, 236, 236, 236, 246, 246, 246, 246, 271, 271, 271, 271, 285, 285, 285, 285, 315, 315, 315, 315, 349, 349, 349, 349, 375, 375, 375, 375, 404, 404, 404, 404, 451, 451, 451, 451, 530, 530, 530, 530, 546, 546, 546, 546, 610, 610, 610, 610], "q = (1/2, 1/2, 1/2)": [49, 49, 49, 49, 62, 62, 62, 62, 68, 68, 68, 68, 69, 69, 69, 69, 80, 80, 80, 80, 89, 89, 89, 89, 112, 112, 112, 112, 114, 114, 114, 114, 126, 126, 126, 126, 136, 136, 136, 136, 148, 148, 148, 148, 163, 163, 163, 163, 167, 167, 167, 167, 180, 180, 180, 180, 184, 184, 184, 184, 196, 196, 196, 196, 207, 207, 207, 207, 212, 212, 212, 212, 238, 238, 238, 238, 247, 247, 247, 247, 271, 271, 271, 271, 285, 285, 285, 285, 315, 315, 315, 315, 349, 349, 349, 349, 375, 375, 375, 375, 404, 404, 404, 404, 450, 450, 450, 450, 533, 533, 533, 533, 543, 543, 543, 543, 610, 610, 610, 610]}, "dispersion_cm-1": {"(ζ, 0, 0)": {"ζ = 0": [0, 0, 0, 26, 37, 41, 46, 53, 56, 60, 63, 67, 71, 77, 79, 79, 80, "…", 573, 597, 605, 611, 620], "ζ = 1/4*": [20, 25, 31, 46, 47, 52, 56, 56, 61, 63, 66, 70, 73, 75, 75, "…", 562, 602, 607, 613, 618], "ζ = 1/2": [22, 22, 37, 37, 53, 53, 59, 59, 63, 63, 68, 68, 76, 76, 78, 78, 80, 80, 86, 86, 90, 90, 100, 100, 104, 104, 109, 109, 116, 116, "…", 528, 528, 544, 544, 551, 551, 610, 610, 613, 613]}, "(0, ζ, 0)": {"ζ = 0": [0, 0, 0, 26, 41, 46, 53, 56, 60, 63, 67, 68, 69, 77, 79, 79, 80, "…", 584, 597, 605, 611, 614], "ζ = 1/4*": [14, 18, 37, 43, 44, 45, 48, 51, 59, 62, 62, 67, 68, 74, 77, "…", 583, 598, 604, 611, 613], "ζ = 1/2": [29, 29, 34, 34, 53, 53, 54, 54, 62, 62, 66, 66, 66, 66, 68, 68, 86, 86, 89, 89, 90, 90, 101, 101, 102, 102, 114, 114, 116, 116, "…", 532, 532, 537, 537, 580, 580, 601, 601, 612, 612]}, "(0, 0, ζ)": {"ζ = 0": [0, 0, 0, 26, 37, 41, 46, 53, 56, 60, 63, 67, 69, 77, 79, 79, 79, "…", 569, 605, 609, 611, 614], "ζ = 1/4*": [11, 12, 24, 25, 34, 39, 52, 52, 53, 62, 63, 68, 68, 75, 77, "…", 567, 605, 608, 612, 614], "ζ = 1/2": [21, 21, 23, 23, 44, 44, 46, 46, 57, 57, 66, 66, 73, 73, 75, 75, 79, 79, 87, 87, 89, 89, 99, 99, 99, 99, 111, 111, 113, 113, "…", 525, 525, 546, 546, 562, 562, 606, 606, 613, 613]}}, "density_of_states": {"bin_width_cm-1": 40, "percent_of_modes": [2, 12, 12, 14, 13, 11, 9, 4, 4, 4, 4, 2, 0, 5, 1, 3]}, "mean_frequency_cm-1": 232, "mean_frequency_by_element_cm-1": {"Ca": 194, "Bi": 113, "O": 401, "Cl": 141}, "debye_temperature_of_the_mean_frequency_K": 445, "widest_gap_cm-1": 26, "branch_groups": [{"branches": 88, "range_cm-1": [0, 297], "kinetic_energy_percent": {"Cl": 41, "Ca": 38, "Bi": 13}}, {"branches": 20, "range_cm-1": [306, 489], "kinetic_energy_percent": {"O": 84, "Ca": 13}}, {"branches": 8, "range_cm-1": [515, 584], "kinetic_energy_percent": {"O": 94}}, {"branches": 4, "range_cm-1": [597, 620], "kinetic_energy_percent": {"O": 95}}], "zero_point_energy_meV_per_atom": 43.1, "vibrational_free_energy_meV_per_atom": {"50 K": 43, "100 K": 39, "200 K": 23, "298 K": -3, "600 K": -124, "1000 K": -341}, "vibrational_entropy_J_per_K_mol_atoms": {"50 K": 3.5, "100 K": 10.0, "200 K": 21.2, "298 K": 29.5, "600 K": 45.7, "1000 K": 58.2}, "isochoric_heat_capacity_J_per_K_mol_atoms": {"50 K": 6.2, "100 K": 12.9, "200 K": 19.4, "298 K": 21.9, "600 K": 24.1, "1000 K": 24.6}, "isochoric_specific_heat_at_298_K_J_per_g_K": 0.453, "mean_on_site_force_constant_N_per_m": {"Ca": 106, "Bi": 308, "O": 169, "Cl": 49}, "rms_displacement_along_one_axis_at_298_K_Å": {"Ca": 0.123, "Bi": 0.095, "O": 0.109, "Cl": 0.145}, "rms_displacement_along_one_axis_at_0_K_Å": {"Ca": 0.054, "Bi": 0.033, "O": 0.059, "Cl": 0.064}, "rms_displacement_by_axis_at_298_K_Å": {"Ca": {"a": 0.108, "b": 0.131, "c": 0.128}, "Bi": {"a": 0.095, "b": 0.095, "c": 0.095}, "O": {"a": 0.105, "b": 0.103, "c": 0.118}, "Cl": {"a": 0.136, "b": 0.157, "c": 0.141}}}, "structure": {"cell": {"a": 6.43, "b": 10.67, "c": 11.619}, "sites": [["Ca", "4c", 0.1445, 0.25, -0.0015], ["Ca", "8d", 0.1386, 0.0764, 0.6154], ["Bi", "4c", 0.111, 0.25, 0.3729], ["O", "4c", 0.2908, 0.25, 0.523], ["O", "8d", 0.0812, 0.6176, 0.5477], ["Cl", "4c", 0.345, 0.25, 0.7914], ["Cl", "8d", 0.0413, 0.5277, 0.8441]], "relaxed_in": "r²SCAN", "starting_structure": "a calculated one from the Materials Cloud three-dimensional crystals database, as copied in the data set Massive Atomic Diversity"}, "ground_state": {"method": "r²SCAN", "program": "dft", "energy_above_hull_meV_per_atom": 0, "magnetic_order": "none"}, "notes_on_the_results": {"notes": ["The zone's boundary is listed only where a wave doubles the cell. The softest mode there has 40% of its kinetic energy on Bi, 39% on Ca and 12% on O, and moves the atoms mostly along b. Ca moves furthest.", "The remaining notes are on the crystal's structure and ground state.", "The ground state's band edges weren't searched for again with spin–orbit coupling, so its gap with that may be too wide.", "Without spin–orbit coupling, a wide gap in r²SCAN of an oxide of Bi is typically within about 10% of the measured edge of absorption."]}, "run_times": {"this_property": ["r²SCAN single point (40 atoms, 16 k-points): 34 s on 4 vCPUs (AMD EPYC).", "r²SCAN single point, 146 runs: from 13 s (40 atoms, 16 k-points) to 1.8 min (80 atoms, 8 k-points) on 16 vCPUs, summing to 98 min.", "r²SCAN DFPT permittivity and Born charges with their ground state (40 atoms, 12 k-points, further k-points of its own for the field's response): 38 s on 16 vCPUs (AMD EPYC).", "phonopy, phonon spectrum and thermal properties from given force constants (40 atoms): 21 s on 4 vCPUs (Intel Xeon).", "phonopy, phonon density of states from given force constants (40 atoms): 2 s on 4 vCPUs (Intel Xeon).", "phonopy, phonon dispersion from given force constants (40 atoms): 3 s on 4 vCPUs (Intel Xeon).", "Together these used 26 vCPU-hours."]}}